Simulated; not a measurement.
{"reaction": "Ti(NHMe)4 → Ti(NHMe)3 + NHMe", "what": "Loss of NHMe from tetrakis(methylamido)titanium as a radical, in the gas", "ligands": {"NHMe": "methylamido"}, "about": "Each species is calculated as one uncharged molecule in vacuum, in its lowest form found, whatever its form in a real solid, liquid or vapour. Molecules are chosen to fill series, and some have never been made.", "series": ["Loss of NHMe from M(NHMe)4 as a radical, in the gas", "Loss of X from TiX4 as a radical, in the gas", "Loss of NHMe from Ti(NHMe)Z3 as a radical, in the gas"], "method": {"program": "The DFT code, in Gaussian basis sets, with all electrons and scalar relativity (X2C).", "structures": "Shapes, conformers and spins were searched with the learned potential OrbMol-v2. The lowest few of each spin were then relaxed in PBE0-D3(BJ), which also gave the harmonic vibrations. That used x2c-TZVPPall on C and H, and the energies' basis on other atoms.", "energies": "Single points on those structures, each with a search for lower electronic states, in x2c-TZVPPall (quadruple zeta from K on) with added diffuse functions, and with no counterpoise correction. Open shells are unrestricted, and so is a singlet where that lowers it. Each species has the spin that is lowest in ωB97M-V, which is the main method. ωB97M(2) is a double hybrid. Its second-order term can fail badly for a partly filled d shell, above all in the first row.", "CCSD(T)": "On restricted Hartree–Fock orbitals, in x2c-TZVPPall, plus MP2's change on going to x2c-QZVPPall with added diffuse functions. Hf to Hg instead have cc-pwCVTZ-PP and cc-pwCVQZ-PP, with core potentials. The valence is correlated, with any shells just under it, and the rest is frozen. It isn't extrapolated to a complete basis.", "thermal_terms": "An ideal gas at 1 bar, of rigid rotors with PBE0-D3(BJ)'s unscaled harmonic vibrations. The entropy of modes under about 100 cm⁻¹ is damped by Grimme's formula. Only one conformer counts, so entropies and free energies of floppy molecules are rough. All the methods share these terms, and the spin–orbit shift.", "charges_and_bond_orders": "Intrinsic charges and spin populations come from the DFT code's own form of intrinsic atomic orbitals, and bond orders are Wiberg–Mayer indices in similar orbitals.", "spin_orbit_coupling": "Only degenerate radicals' first-order lowering is counted, from their PBE0 orbitals, or for a free atom from the DFT code's built-in PBE atom."}, "check_against_measurements": "This reaction counts as unchecked, as the check had too few cases like it. On 30 measured transition metals' bond enthalpies (nearly all to F, Cl or methyl, and none of them to Zr or Hf), ωB97M-V is off by a mean of 18 kJ/mol (4.8%), and passes the marks that were set beforehand.", "check_of_the_search": "Of 139 random reactions that were searched again, with 2.5 times the effort and other random starts, 0 of 263 species and 2 of 32 saddles came out over 4 kJ/mol lower. The largest fall in a barrier was 41 kJ/mol (13%). The reaction enthalpies moved by a mean of 0.1 kJ/mol (0.04%). That leaves out 1 whose repeat hadn't ended.", "doubts": ["Some of these results are doubtful; see the notes after them."], "products_less_reactants": {"enthalpy_at_298_K_kJ_per_mol": {"ωB97M-V": 326.1, "PBE0-D3(BJ)": 325.0, "r²SCAN-D4": 334.0, "ωB97M(2)": 346.7, "CCSD(T)": 353.6}, "agreement": "The 5 values agree on its sign. They span 29 kJ/mol, or 9% of ωB97M-V's.", "its_parts_kJ_per_mol": {"ωB97M-V electronic energy": 338.3, "spin–orbit shift": 0.0, "PBE0-D3(BJ) zero-point energy": -14.7, "heating to 298 K": 2.5}, "PBE0-D3(BJ)_entropy_at_298_K_J_per_mol_K": 172, "ωB97M-V_Gibbs_energy_at_1_bar_kJ_per_mol": {"298 K": 275, "500 K": 240, "700 K": 205}, "D3(BJ)_dispersion's_part_of_PBE0's_value_kJ_per_mol": 15.3}, "the_broken_bond_in_PBE0-D3(BJ)": {"ligand": "NHMe", "distances_Å": {"Ti–N": 1.902}, "bond_order": 0.97, "relaxed_force_constant_N_per_m": 302, "ligand's_intrinsic_charge_e": -0.36, "ligand's_Bader_charge_e": -0.54, "electronic_energy_to_part_the_unrelaxed_fragments_kJ_per_mol": 384, "their_relaxation_afterwards_kJ_per_mol": {"the rest": -44, "the ligand": -4}}, "ceilings_on_the_rate": {"method": "A rough ceiling, as no path was searched: the equilibrium constant, times the rate at which the two products would rejoin if every collision of hard spheres 5 Å across did so, and at most kT/h. A barrier to rejoining, a change of spin or the need to line up makes the real rate lower, perhaps by powers of ten. It's the forward rate alone, in the high-pressure limit, so a small molecule at a reactor's pressure can be far slower, and a surface far faster. The rates aren't checked against measurements, and an error of 10 kJ/mol changes one 8-fold at 300 °C. The methods share their entropies, whose error can be tenfold too, and isn't in the spread.", "200 °C": {"log10_of_the_rate_per_s": {"ωB97M-V": -17.1, "PBE0-D3(BJ)": -17.0, "r²SCAN-D4": -17.9, "ωB97M(2)": -19.3, "CCSD(T)": -20.1}, "spread_across_methods_in_powers_of_ten": 3.2, "in_ωB97M-V": {"set_by": "the products' parting", "ΔH_kJ_per_mol": 325, "log10_of_the_prefactor_of_exp(−ΔH/RT)_per_s": 18.8}}, "300 °C": {"log10_of_the_rate_per_s": {"ωB97M-V": -10.8, "PBE0-D3(BJ)": -10.7, "r²SCAN-D4": -11.6, "ωB97M(2)": -12.7, "CCSD(T)": -13.3}, "spread_across_methods_in_powers_of_ten": 2.6, "in_ωB97M-V": {"set_by": "the products' parting", "ΔH_kJ_per_mol": 324, "log10_of_the_prefactor_of_exp(−ΔH/RT)_per_s": 18.7}}, "400 °C": {"log10_of_the_rate_per_s": {"ωB97M-V": -6.5, "PBE0-D3(BJ)": -6.4, "r²SCAN-D4": -7.1, "ωB97M(2)": -8.1, "CCSD(T)": -8.6}, "spread_across_methods_in_powers_of_ten": 2.2, "in_ωB97M-V": {"set_by": "the products' parting", "ΔH_kJ_per_mol": 322, "log10_of_the_prefactor_of_exp(−ΔH/RT)_per_s": 18.5}}}, "species": [{"species": "Ti(NHMe)4", "name": "tetrakis(methylamido)titanium", "formula": "C4H16N4Ti", "spin": "singlet", "starts_relaxed": {"by the learned potential": 32, "by DFT, until clearly higher": 3}, "in_PBE0-D3(BJ)": {"bonds_to_the_centre": [{"ligand": "NHMe", "count": 4, "distances_Å": {"Ti–N": 1.896}, "bond_order": 1.02, "relaxed_force_constant_N_per_m": 317, "ligand's_intrinsic_charge_e": -0.34}], "angles_degrees": {"N–Ti–N": [107, 108, 109, 110, 113]}, "centre's_charge_e": {"intrinsic": 1.37, "Bader": 2.15}, "dipole_moment_D": 0.37, "highest_filled_level_eV": -6.12, "orbital_gap_eV": 5.61, "zero_point_energy_kJ_per_mol": 562.1, "entropy_at_298_K_J_per_mol_K": 524, "strongest_harmonic_infrared_bands_[cm⁻¹,km/mol]": [[624, 185], [657, 366], [1118, 183], [1132, 166], [2991, 448]], "atoms_Å": "Ti 0.000 0.000 0.000; C 1.235 -2.125 1.744; N 1.121 -0.745 1.336; H 0.960 -2.277 2.796; H 0.567 -2.744 1.142; H 2.250 -2.518 1.610; H 1.676 -0.130 1.915; C -2.482 -1.217 1.135; N -1.621 -0.995 -0.004; H -2.016 -0.811 2.038; H -2.657 -2.282 1.325; H -3.460 -0.731 1.031; H -1.981 -1.430 -0.842; C 0.259 0.392 -2.893; N 0.850 -0.135 -1.684; H 0.062 -0.387 -3.640; H 0.883 1.160 -3.367; H -0.703 0.863 -2.664; H 1.747 -0.570 -1.841; C -1.182 2.469 1.308; N -0.243 1.840 0.411; H -1.767 1.709 1.831; H -1.896 3.117 0.787; H -0.684 3.073 2.077; H 0.306 2.518 -0.100"}}, {"species": "Ti(NHMe)3", "name": "tris(methylamido)titanium", "formula": "C3H12N3Ti", "spin": "doublet", "⟨S²⟩_in_ωB97M-V": 0.754, "starts_relaxed": {"by the learned potential": 32, "by DFT, until clearly higher": 2}, "in_PBE0-D3(BJ)": {"bonds_to_the_centre": [{"ligand": "NHMe", "count": 3, "distances_Å": {"Ti–N": 1.905}, "bond_order": 1.0, "relaxed_force_constant_N_per_m": 305, "ligand's_intrinsic_charge_e": -0.38}], "angles_degrees": {"N–Ti–N": [120]}, "centre's_charge_e": {"intrinsic": 1.14, "Bader": 1.76}, "centre's_intrinsic_spin_population": 1.11, "dipole_moment_D": 0.0, "highest_filled_level_eV": -4.58, "orbital_gap_eV": 3.99, "zero_point_energy_kJ_per_mol": 418.9, "entropy_at_298_K_J_per_mol_K": 452, "strongest_harmonic_infrared_bands_[cm⁻¹,km/mol]": [[463, 182], [634, 327], [1131, 361], [2996, 327], [3044, 107]], "atoms_Å": "Ti 0.000 0.000 0.000; C -0.827 -2.183 1.928; N -1.157 -1.057 1.084; H -1.063 -2.002 2.984; H 0.246 -2.389 1.876; H -1.340 -3.103 1.623; H -2.147 -0.851 1.119; C -2.078 1.894 -1.124; N -0.709 1.441 -1.026; H -2.471 1.831 -2.145; H -2.205 2.927 -0.778; H -2.725 1.272 -0.498; H -0.095 2.004 -1.602; C 2.905 0.290 -0.804; N 1.866 -0.383 -0.057; H 3.407 -0.374 -1.518; H 2.477 1.111 -1.386; H 3.673 0.729 -0.156; H 2.244 -1.148 0.488"}}, {"species": "NHMe", "name": "methylaminyl radical", "formula": "CH4N", "smiles": "C[NH]", "spin": "doublet", "⟨S²⟩_in_ωB97M-V": 0.754}], "notes_on_the_results": {"doubts": ["ωB97M-V's reaction energy is 27 kJ/mol below CCSD(T)'s 366 (both electronic), so the main value is unsure."]}, "run_times": ["search over shapes, conformers and spins, with the learned potential OrbMol-v2, 3 runs (6 to 25 atoms): 15 to 184 s each on 4 vCPUs (AMD EPYC).", "PBE0-D3(BJ) relaxations and vibrations, in the DFT code, 2 runs (19 to 25 atoms): 393 to 692 s each on 8 vCPUs (AMD EPYC).", "single points in four functionals, with PBE0's charges and bond orders, in the DFT code, 2 runs (19 to 25 atoms): 212 to 241 s each on 8 vCPUs (AMD EPYC).", "PBE0-D3(BJ) relaxations and vibrations, in the DFT code (6 atoms): 23 s on 4 vCPUs (AMD EPYC).", "single points in four functionals, with PBE0's charges and bond orders, in the DFT code (6 atoms): 20 s on 4 vCPUs (AMD EPYC).", "CCSD(T) in a triple-zeta basis, and MP2 in a quadruple-zeta one, in the DFT code (25 atoms): 29 s on one H200.", "CCSD(T) in a triple-zeta basis, and MP2 in a quadruple-zeta one, in the DFT code, in which at least one calculation stopped for want of memory (19 atoms): 274 s on 16 vCPUs (AMD EPYC).", "CCSD(T) in a triple-zeta basis, and MP2 in a quadruple-zeta one, in the DFT code (19 atoms): 1,330 s on 32 vCPUs (AMD EPYC).", "CCSD(T) in a triple-zeta basis, and MP2 in a quadruple-zeta one, in the DFT code (6 atoms): 11 s on 4 vCPUs (AMD EPYC).", "PBE0-D3(BJ) single points of the two unrelaxed fragments, in the DFT code (19 atoms): 14 s on 8 vCPUs (AMD EPYC)."]}